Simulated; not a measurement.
{"formula": "Ba3ScU2O9", "space_group": "Cm", "property": "relaxed structure and formation energy", "method": {"name": "r²SCAN+U (U = 1 eV on uranium)", "program": "dft", "known_error": "On oxides and halides of Ce and uranium in our tests, it missed measured formation enthalpies by 0.04 eV per atom on average."}, "notes": ["A learned potential took the relaxation's first steps, and DFT finished it. No distortion of lower symmetry was looked for, except any that an order of spins or orbitals brings, so the crystal may be unstable against one.", "The values with spin–orbit coupling rest on a further run, with no atom moved and the spins started along c. All the others leave it out.", "The hull is built from a list of measured and predicted phases of these elements, in the same method. Most of those were relaxed by a learned potential and then loosely by DFT, which in a few left the potential's cell as it was.", "The energies of the metals with a U, and of O₂, F₂ and Cl₂, each have a shift that is fitted to measured formation enthalpies.", "A label such as Ba1 counts that element's sites, in the structure's order.", "Our list of phases has no other structure of this formula, so none was compared.", "The moments on uranium are the spins alone, without the orbital moment, which opposes the spin and is usually as large or larger. The real moments on uranium, and their order, may be quite different, or they may vanish.", "Uranium has no stable isotope, so this crystal is radioactive.", "The formation energy isn't corrected for spin–orbit coupling.", "In our tests on UO₂, CeO₂ and CeF₃, the gap in r²SCAN+U was about 1 to 3 eV too narrow (against the measured gaps in Chen and Kaltsoyannis, J. Phys. Chem. C 126, 11426, 2022; Lukens et al., Chemical Science, 2023; and Itoh et al., Journal of Luminescence, 2009).", "With spin–orbit coupling a gap in r²SCAN+U is usually too narrow, so it needn't be nearer the real one than the gap without.", "r²SCAN+U can choose the wrong magnetic order, or give one to a crystal that really has none.", "With a U, an order of the f orbitals can distort a crystal far more than it really does."], "caution": "Some of these results are doubtful; see the notes after them.", "values": {"formation_energy_eV_per_atom": -3.528, "energy_above_hull_meV_per_atom": 26, "band_gap_eV": 1.16, "gap_is_direct": false, "least_direct_gap_eV": 1.23, "density_g_per_cm3": 7.37, "volume_Å3_per_atom": 16.19, "magnetic_order": "ferromagnetic", "kind_of_order_is_decided_in_this_method": false, "net_moment_μB_per_formula_unit": 3.0, "band_gap_with_spin_orbit_eV": 0.89, "dimensions_of_bonding": 3, "is_polar": true, "nearest_neighbours_Å": {"Sc–O": 2.05, "U–O": 2.14, "Ba–O": 2.84}, "neighbours": {"Ba1, Ba2 and Ba3": "12 O at 2.84 to 3.28 Å [BaO₁₂ cuboctahedron]", "Sc": "6 O at 2.05 to 2.17 Å [ScO₆ octahedron]", "U1": "6 O at 2.17 to 2.33 Å [UO₆ octahedron, angles 85 to 97°]", "U2": "6 O (1 at 2.14, 3 at 2.15 and 2 at 2.16 Å) [UO₆ octahedron]", "O1, O2, O5 and O6": "1 U at 2.14 to 2.22 Å, 1 Sc at 2.05 to 2.17 Å and 4 Ba at 2.84 to 3.24 Å", "O3 and O4": "2 U at 2.15 to 2.33 Å (172 to 178° apart) and 4 Ba at 2.95 to 3.28 Å"}, "shortest_distances_of_other_pairs_Å": {"Ba–U": 3.61, "Ba–Sc": 3.67}, "lowest_mixture_of_other_formulas": [{"formula": "Ba2ScUO6", "space_group": "Fm-3m", "share_of_atoms": 0.667, "formation_energy_eV_per_atom": -3.612, "structure_is_from": "the Materials Project"}, {"formula": "BaUO3", "space_group": "Pnma", "share_of_atoms": 0.333, "formation_energy_eV_per_atom": -3.439, "structure_is_from": "the Materials Project"}], "energy_above_that_mixture_meV_per_atom": 26}, "structure": {"cell": {"a": 10.563, "b": 6.109, "c": 7.526, "beta": 90.29}, "sites": [["Ba", "2a", 0, 0, 0], ["Ba", "2a", 0.331, 0, 0.6574], ["Ba", "2a", 0.664, 0, 0.3171], ["Sc", "2a", 0.3304, 0, 0.1548], ["U", "2a", 0.661, 0, 0.8369], ["U", "2a", 0.9985, 0, 0.4802], ["O", "2a", 0.174, 0, 0.3406], ["O", "2a", 0.4763, 0, 0.9759], ["O", "2a", 0.8278, 0, 0.6356], ["O", "4b", 0.0748, 0.2446, 0.6573], ["O", "4b", 0.2349, 0.244, 0.0093], ["O", "4b", 0.4239, 0.2478, 0.3112]], "relaxed_in": "r²SCAN+U (U = 1 eV on uranium)", "before_relaxation": {"source": "a calculated one from the Alexandria database", "space_group": "P-3m1", "cell": {"a": 6.136, "c": 7.551}, "sites": [["Ba", "1a", 0, 0, 0], ["Ba", "2d", "1/3", "2/3", 0.343], ["Sc", "1b", 0, 0, 0.5], ["U", "2d", "1/3", "2/3", 0.8243], ["O", "3e", 0.5, 0, 0], ["O", "6i", 0.1648, 0.8352, 0.6629]]}}, "notes_on_the_results": {"notes": ["The crystal's relaxation began in space group P-3m1 with 15 atoms in the primitive cell, and didn't keep that symmetry.", "Through their 12 O, Ba1 and Ba3 each share faces with 6 Ba, 3 Sc and 5 U, and corners with 12 Ba. Through its 12 O, Ba2 shares faces with 6 Ba, 2 Sc and 6 U, and corners with 12 Ba. Through its 6 O, Sc shares faces with 8 Ba, and corners with 6 U. Through its 6 O, each U shares faces with 8 Ba, and corners with 3 Sc and 3 U (U–O–U 172 to 178°).", "The formation energy is relative to bcc Ba, hcp Sc (ferromagnetic in r²SCAN, unlike the real metal; the moments lower that metal by about 40 meV per Sc atom), uranium's fitted energy and O₂'s fitted energy.", "The magnetic order is undecided, since an order that lay near or below parallel spins in rougher runs has no final run on this structure.", "Occupations of the f shells' natural orbitals, out of 1 for each spin, with U = 1 eV on uranium: U2, majority 1.00, 0.24, 0.23, 0.22, 0.09 × 2, 0.08 and minority 0.18 × 2, 0.17, 0.08 × 3, 0.00; U1, majority 0.98, 0.96, 0.15, 0.14, 0.09, 0.06, 0.05 and minority 0.11 × 2, 0.10, 0.05 × 2, 0.04, 0.00. These 5f orbitals are found without spin–orbit coupling, which would mix them, so the real states are combinations of them.", "The electrons with a U may settle in several states, and this is the lowest that a search found in this cell. The orbitals with a U have less symmetry than the starting structure, and the atoms were free to follow.", "The band gap is indirect, from the zone-boundary point k = (0.5, 0.5, 0) to a point near k = (0.1, 0, −0.4). Both edges of the gap belong to the majority spin. The least direct gap within one spin lies at the zone-boundary point k = (1, 0, −0.5). Here k is in the reciprocal axes of the conventional cell."]}, "run_times": {"relaxation_and_ground_state": ["The learned potential PET-OMat, first guess at the structure, which DFT may not use (15 atoms): 7 s on 4 vCPUs (Intel Xeon).", "r²SCAN+U single point, 27 runs (15 atoms): from 18 s (32 k-points, light settings) to 2.9 min (48 k-points, spin-polarised, light settings) on 4 vCPUs, summing to 31 min.", "r²SCAN+U single point, 29 runs (spin-polarised): from 12 s (30 atoms, 16 k-points, light settings) to 3.6 min (15 atoms, 180 k-points) on 16 vCPUs, summing to 24 min.", "r²SCAN+U search for the lowest filling of the orbitals, 4 runs (15 atoms, spin-polarised, light settings): from 23 s (16 k-points) to 7.9 min (18 k-points) on 4 vCPUs, summing to 14 min.", "r²SCAN+U relaxation, 9 runs (15 atoms, spin-polarised): from 73 s (144 k-points, 2 steps) to 16 min (90 k-points, 30 steps) on 16 vCPUs, summing to 44 min.", "r²SCAN+U relaxation, unconverged (15 atoms, 36 k-points, spin-polarised, 30 steps): 19 min on 16 vCPUs (Intel Xeon).", "r²SCAN+U single point with band energies, 3 runs (15 atoms, 144 k-points, spin-polarised): from 92 s (bands at 34 k-points) to 2.0 min (bands at 66 k-points) on 16 vCPUs (Intel Xeon), summing to 5.3 min.", "r²SCAN+U single point with band energies (15 atoms, 36 k-points, bands at 17 k-points, spin-polarised): 47 s on 4 vCPUs (AMD EPYC).", "r²SCAN+U+SOC single point with band energies, 2 runs (15 atoms, 36 k-points): 88 s (bands at 17 k-points) and 7.0 min (with a search for the band edges over many further k-points) on 16 vCPUs (AMD EPYC).", "Together these used 30 vCPU-hours."]}}